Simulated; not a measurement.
{"formula": "MgZnPtO4", "space_group": "Imma", "property": "refractive index and optical absorption", "method": {"name": "r²SCAN by independent particles, moved to HSE06's gap, without excitons, local fields, phonons or spin–orbit coupling", "program": "dft", "known_error": "In our tests on 54 crystals with direct gaps over 1.2 eV, it missed the refractive index measured below the gap by 3% on average, while Abbe numbers were about a quarter too high, and absorption near the edge was often only half the measured."}, "notes": ["If p, d or f levels of Pt form a band edge, spin–orbit coupling mixes them, which can brighten a weak or forbidden transition, though not one that parity forbids, and can shrink the spread between polarisations.", "If this gap lies between the filled and the empty d levels of Pt, excitations within that shell can absorb light far below it.", "The onsets share the error of HSE06's gap. We have no test on such crystals, and in our tests on nine compounds of Pd, Pt or Ir without moments, none an oxide, fluoride or chloride, HSE06 missed the measured gap by 0.3 eV on average, either way.", "Coordinates of k are in the reciprocal axes of the conventional cell.", "The remaining notes are on the crystal's structure and ground state.", "The gap of an oxide of Zn, Cd, In or tetravalent Sn in r²SCAN is often half the real one."], "caution": "Some of these results are doubtful; see the notes after them.", "structure": {"cell": {"a": 5.913, "b": 6.125, "c": 8.488}, "sites": [["Mg", "4c", 0.25, 0.25, 0.25], ["Zn", "4e", 0, 0.25, 0.6479], ["Pt", "4a", 0, 0, 0], ["O", "8h", 0, 0.0215, 0.2384], ["O", "8i", 0.2263, 0.25, 0.0025]], "relaxed_in": "r²SCAN", "starting_structure": "a calculated one from the Alexandria database"}, "values": {"refractive_index_at_long_wavelengths": 2.16, "electronic_permittivity": 4.68, "refractive_index_at_589_nm": 2.23, "refractive_index_at_589_nm_by_polarisation": {"along a": 2.15, "along b": 2.3, "along c": 2.25}, "birefringence_at_long_wavelengths": 0.136, "birefringence_at_589_nm": 0.143, "abbe_number": null, "onset_of_direct_absorption_at_1_per_μm_eV": 3.59, "onset_above_band_gap_eV": 0.89, "onset_of_direct_absorption_at_10_per_μm_eV": 4.14, "direct_absorption_at_589_nm_per_μm": 0, "efficiency_of_an_ideal_solar_cell_0.5_μm_thick_by_direct_absorption_percent": 0.9}, "ground_state": {"method": "r²SCAN", "program": "dft", "energy_above_hull_meV_per_atom": 0, "magnetic_order": "none"}, "notes_on_the_results": {"notes": ["Every transition is moved up by 1.34 eV, which makes the least direct gap 2.70 eV, as in HSE06. That is also its band gap.", "The transition across r²SCAN's least direct gap, at the zone-boundary point k = (0, 0, 1), is forbidden or nearly so: its Kane energy 2|p|²/m is under 0.01 eV. The first transition at that point whose mean Kane energy is 1 eV or more lies 2.48 eV higher.", "Direct absorption that is under 1 per μm, but can still matter in a thick piece, begins at the least direct gap of 2.70 eV.", "Some polarisation reaches 1 per μm at 3.52 eV, and at 3.74 eV all of them do, a spread of 0.22 eV. By axis, it is first reached at 3.52 eV along a, 3.74 eV along b and 3.56 eV along c.", "Up to 10 eV, the mean ε₂, smoothed, has peaks of 6.2 at 5.9 eV and 8.5 at 7.2 eV.", "The mean index rises by 0.0568 from 656 to 486 nm, for an Abbe number of 21.7, which doesn't count, since the crystal absorbs at or near those wavelengths.", "Sunlight (AM1.5G) offers 4.0 mA/cm² above the band gap of 2.70 eV, of which a film 500 nm thick on a mirror, with no reflection at its front, absorbs 0.4. With only the radiative loss of a perfect absorber with that gap, a film's efficiency would be 0.9%.", "Spin–orbit coupling, which is left out, widens the least direct gap by 0.07 eV, and may move the onsets by as much."]}, "run_times": {"this_property": ["HSE06 single point with band energies (14 atoms, 5×5×5 k-mesh, bands at 3 k-points): 25 s on 16 vCPUs (AMD EPYC).", "r²SCAN single point with independent-particle optics, 2 runs (14 atoms, 5×5×5 k-mesh): 13 s (1 k-point for the optics, 28 empty bands) and 2.4 min (47 empty bands) on 4 vCPUs (AMD EPYC).", "Together these used 17 vCPU-minutes."]}}